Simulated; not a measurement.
{"formula": "BaB2C2", "space_group": "P4/mbm", "property": "band gap", "method": {"name": "HSE06, without phonons or spin–orbit coupling, but for the values that name the coupling", "program": "dft"}, "notes": ["HSE06's band edges were sought on its k-mesh, at points where the ground state's bands lie at or near their edges, and where its own levels pointed to a narrower gap. So a place that symmetry doesn't fix is usually taken from those bands, and is only rough.", "The change that spin–orbit coupling makes to the gap is from HSE06 made self-consistent with it.", "Coordinates of k are in the reciprocal axes of the conventional cell."], "caution": "The crystal's structure or ground state is in some doubt; see the notes after the results.", "structure": {"cell": {"a": 5.423, "c": 4.523}, "sites": [["Ba", "2a", 0, 0, 0], ["B", "4h", 0.1403, 0.6403, 0.5], ["C", "4h", 0.3427, 0.8427, 0.5]], "relaxed_in": "r²SCAN", "starting_structure": "a calculated one from the Alexandria database"}, "values": {"band_gap_eV": 0.1, "gap_type": "indirect", "valence_top_at": "near k = (0.23, 0.22, 0)", "conduction_bottom_at": "Z", "least_direct_gap_eV": 0.41, "least_direct_gap_at": "Z", "band_gap_with_spin_orbit_eV": 0.1, "least_direct_gap_with_spin_orbit_eV": 0.3}, "ground_state": {"method": "r²SCAN", "program": "dft", "energy_above_hull_meV_per_atom": 32, "band_gap_eV": 0.0, "magnetic_order": "none"}, "notes_on_the_results": {"notes": ["The remaining notes are on the crystal's structure and ground state.", "The ground state's bands, in r²SCAN, touch or overlap only slightly, and that functional can close a real gap."], "on_the_method": {"known_error": "In our tests on 27 semiconductors to which it gave under 1 eV, HSE06 missed the measured gap by 0.2 eV on average."}}, "run_times": {"this_property": ["HSE06 single point with band energies, 2 runs (10 atoms, 108 k-points): 16 s (bands at 5 k-points) and 20 s (bands at 3 k-points) on 16 vCPUs (AMD EPYC).", "r²SCAN+SOC single point with band energies (10 atoms, 180 k-points, with a search for the band edges over many further k-points): 9 s on 16 vCPUs (AMD EPYC).", "HSE06+SOC single point with band energies, 3 runs (10 atoms, 108 k-points): from 77 s (bands at 2 k-points) to 2.0 min (bands at 3 k-points) on 16 vCPUs (AMD EPYC), summing to 5.1 min.", "Together these used 93 vCPU-minutes."]}}